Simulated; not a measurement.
{"formula": "AlRhO3", "space_group": "P6_3/mmc", "property": "Seebeck coefficient against doping and temperature", "of": {"carriers": "holes"}, "method": {"name": "Boltzmann equation at a constant relaxation time, on HSE06's bands with spin–orbit coupling, as our own script fitted them to its levels and r²SCAN's", "program": "The DFT code and BoltzTraP2 26.3.1", "known_error": "In our only tests with gaps over 1 eV in r²SCAN, on three oxides and TiCoSb, whose gaps reach 2.2 eV, it fell short of all 14 measured coefficients, typically by a third. Our checks add no k-points between the lines that a note describes, so a value can occasionally be off by several times what they show, above all where many bands cross near an edge, as in a supercell."}, "notes": ["Each mass is that of one parabolic band with as many holes and the same conductivity or Seebeck coefficient.", "The values without an axis are for grains of all orientations side by side.", "While one sign of carrier conducts, the coefficient depends on how the relaxation time changes with energy, and not on its length. The second set of values has scattering in proportion to the density of states, which in doped crystals missed measurements by more, nearly always falling short, and sometimes had the wrong sign.", "Doping only moves the Fermi level in the static crystal's bands, which is crude at 10²¹ per cm³. Phonon drag and polarons are left out, and whether the crystal can be so doped or so heated isn't calculated.", "The remaining notes are on the crystal's structure and ground state.", "In our tests on compounds of Rh, Ir, Pd, Pt or Au with oxygen or a halogen, the gap in r²SCAN was typically 30 to 50% narrower than HSE06's, which may itself be too wide."], "caution": "Some of these results are doubtful; see the notes after them.", "structure": {"cell": {"a": 3.116, "c": 11.757}, "sites": [["Al", "2c", "1/3", "2/3", 0.25], ["Rh", "2a", 0, 0, 0], ["O", "2b", 0, 0, 0.25], ["O", "4f", "1/3", "2/3", 0.0861]], "relaxed_in": "r²SCAN", "starting_structure": "a calculated one from the Materials Project"}, "values": {"net_doping_per_cm3": [1e+18, 1e+19, 1e+20, 1e+21], "seebeck_coefficient_microvolt_per_K": {"300 K": [843, 644, 447, 253], "600 K": [902, 703, 505, 306], "900 K": [924, 726, 527, 328]}, "seebeck_coefficient_with_scattering_by_density_of_states_microvolt_per_K": {"300 K": [788, 590, 392, 200], "600 K": [884, 686, 488, 292], "900 K": [934, 736, 538, 341]}, "seebeck_coefficient_by_axis_microvolt_per_K": {"a": {"300 K": [857, 659, 461, 268], "600 K": [913, 714, 516, 317], "900 K": [932, 734, 536, 336]}, "c": {"300 K": [null, null, null, null], "600 K": [null, null, null, null], "900 K": [null, null, null, null]}}, "conductivity_over_relaxation_time_1e18_per_ohm_m_s": {"300 K": [0.0046, 0.046, 0.46, 4.4], "600 K": [0.0033, 0.033, 0.33, 3.2], "900 K": [0.0026, 0.026, 0.26, 2.5]}, "conductivity_over_relaxation_time_by_axis_1e18_per_ohm_m_s": {"a": {"300 K": [0.005, 0.05, 0.5, 4.9], "600 K": [0.004, 0.04, 0.4, 4.0], "900 K": [0.0033, 0.033, 0.33, 3.3]}, "c": {"300 K": [null, null, null, null], "600 K": [null, null, null, null], "900 K": [null, null, null, null]}}, "fermi_level_below_the_valence_band_top_eV": {"300 K": [-0.19, -0.13, -0.07, -0.01], "600 K": [-0.44, -0.32, -0.2, -0.08], "900 K": [-0.71, -0.53, -0.35, -0.17]}, "conductivity_mass_in_electron_masses": {"300 K": [6.1, 6.1, 6.2, 6.4], "600 K": [8.5, 8.5, 8.5, 8.7], "900 K": [11, 11, 11, 11]}, "seebeck_mass_in_electron_masses": {"300 K": [15, 15, 15, 15], "600 K": [12, 12, 12, 12], "900 K": [9.3, 9.3, 9.3, 9.1]}, "highest_power_factor_over_relaxation_time_1e10_W_per_m_K2_s": {"300 K": 28, "600 K": 30, "900 K": 27}, "doping_at_that_power_factor_per_cm3": {"300 K": 1e+21, "600 K": 1e+21, "900 K": 1e+21}, "seebeck_coefficient_at_that_power_factor_microvolt_per_K": {"300 K": 253, "600 K": 306, "900 K": 328}, "gap_of_these_bands_eV": 3.83}, "ground_state": {"method": "r²SCAN", "program": "dft", "energy_above_hull_meV_per_atom": 39, "magnetic_order": "none"}, "notes_on_the_results": {"notes": ["The holes are so heavy that they may hop rather than move in bands, which the calculation assumes.", "The bands are r²SCAN's, corrected by a fit to HSE06's own levels at 46 k-points. Near the edges the fit misses a point that is left out of it by about 3 meV, on average.", "The bands have a gap of 3.83 eV, against a gap of 2.23 eV in r²SCAN with spin–orbit coupling.", "Within 0.3 eV of their top, the valence bands have maxima at a point near k = (0.2, 0, 0) (6 valleys), at a point near k = (0.2, 0, 0.5) (one valley, 0.05 eV lower), at a point near k = (0.26, 0.26, 0) (6 valleys, 0.05 eV lower) and at a point near k = (0.24, 0.23, 0.5) (6 valleys, 0.07 eV lower). Here k is in the reciprocal axes of the conventional cell. Valleys with a barrier of under 15 meV between them count as one. Where two bands cross, the interpolation can make the crossing look like a valley.", "The sums count the calculated bands' states within 1.2 eV of the band edges, with BoltzTraP2's limit on the Fermi function's argument (fd._FD_XMAX) set to 60. For the second set, our script finds the mean squared velocity at each energy in bins of 0.005 meV, on up to eight randomly shifted k-meshes.", "BoltzTraP2 interpolated the bands from 207 k-points that symmetry leaves distinct, and misses further points near the edges by about 1 meV. The crystal's lattice planes lie up to 11.8 Å apart, so each k-point near a band edge was put on a line of 16 across the zone, at right angles to those planes. As a check, the sums were repeated with lines of half as many, and with a Fourier series that is smoother from one line to the next, each time with other random shifts. That changes the given tables of Seebeck coefficients and conductivities by 2% or less, with a coefficient's size taken as at least 86 μV/K and at most 500. Any that it changes by over 5%, or doesn't give, is null, as is an axis's coefficient wherever its conductivity is. So is any mass or power factor that rests on one, or itself changes by over 10%, or whose best doping isn't settled.", "The highest power factor is sought among the dopings of 10¹⁷ to 10²¹ per cm³ that give the coefficient the carriers' own sign, and leave the Fermi level within 0.5 eV of the gap. At 300, 600 and 900 K it is still rising at one of those limits.", "The remaining notes are on the crystal's structure and ground state.", "The crystal lies 39 meV per atom above another structure of this formula, one from our own calculations in space group P6_3/mmc too but with its atoms arranged differently."]}, "run_times": {"this_property": ["r²SCAN+SOC single point with band energies, 2 runs (10 atoms, 128 k-points): 6 s (bands at 62 k-points) and 13 s (bands at 57 k-points) on 16 vCPUs.", "r²SCAN+SOC single point with band energies, 2 runs (10 atoms, 128 k-points): 10 s (bands at 4 k-points) and 23 s (bands at 14 k-points) on 4 vCPUs.", "Gaussian-process model of a hybrid's correction to the bands, 3 runs: 1 to 2 s each on 4 vCPUs (AMD EPYC), summing to 5 s.", "HSE06+SOC single point with band energies, 2 runs (10 atoms, 72 k-points, light settings): 42 s (bands at 18 k-points) and 97 s (bands at 14 k-points) on 16 vCPUs.", "r²SCAN+SOC single point with band energies (10 atoms, 128 k-points, bands at 134 k-points): 32 s on 16 vCPUs (Intel Xeon).", "BoltzTraP2, band interpolation and Boltzmann transport, 3 runs (10 atoms, 10 bands): from 23 s (115 irreducible k-points) to 35 s (207 irreducible k-points) on 4 vCPUs (AMD EPYC), summing to 90 s.", "BoltzTraP2, band interpolation and search for valleys (10 atoms, 10 bands, 79 irreducible k-points): 4 s on 4 vCPUs (AMD EPYC).", "Together these used 59 vCPU-minutes."]}}